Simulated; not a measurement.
{"material": "ScPd₃ on AlN(000-1)", "family": "contacts to nitride semiconductors", "design": {"semiconductor": "AlN", "face": "(000-1)", "contact": "ScPd3"}, "name": "ScPd₃ on AlN(000-1)", "semiconductor": "AlN", "semiconductor_face": "(000-1)", "contact": "ScPd3", "contact_structure": "relaxed from COD 1523568", "contact_space_group": "Pm-3m", "spin": "none, so any magnetic order is left out", "terminating_element": null, "segregated_element": null, "method": "Periodic cells of alternating semiconductor and contact, each with two interfaces and its own orientation of the contact, which takes the strain. The learned potential PET-MAD chose each cell's endings and arrangement. Our DFT code then relaxed all but the semiconductor's middle in r²SCAN (PAW, 480 eV). A barrier joins r²SCAN's Fermi level to the bulk's HSE06 band edges through the electrostatic potential in that middle, with spin–orbit coupling in the valence edge. It is the named face's, and the interface energy is the mean of that face's and the opposite one's. The interface energy is against the bulk semiconductor and the strained contact, whose strain energy is the learned potential's, at the chemical potentials given, which are in the middle of any range that is left free, and against the pure element for any added atoms. That with no reservoir has each cell at the potentials that favour it least, of those that the two crystals allow. A relaxation has settled once its forces are under 0.12 eV/Å and the next step promises under 0.03 eV, or once they are under 0.35 eV/Å and two steps have gained under 0.03 eV.", "check_against_measurements": {"summary": "This method failed its comparison with measurements on such contacts. Against published electron barriers of 13 contacts on GaN and AlN, it was 1.16 eV off (root mean square), though studies of n-type and p-type layers differ by more than that among themselves. Within one study, the difference between two contacts was 1.00 eV off, which is worse than the 0.42 eV of predicting none. AlGaN₂, BN, most compounds and interface energies are unchecked. That comparison came before the search was made to favour stoichiometric faces, and a rerun of most of its cases was still worse than predicting none. The calculated gaps of GaN and AlN are 3.15 and 5.61 eV, against a measured 3.43 (Liu et al., MRS Proceedings) and 6.02 (Physical Review B 82, 075208, 2010). So these values are this method's, and aren't known to be a real contact's.", "properties": {}}, "notes": ["on this polar face the barrier is rough, as the potential's slope in the semiconductor's middle is followed in a straight line to the face", "every interface is clean and at 0 K; the search lets the outer 3 to 4 Å of each crystal mix, which for a reactive metal can take up most or all of the contact, as that may be only 11 Å thick", "the search is short and can miss the lowest arrangement, and the barriers have no image lowering or band bending", "the k-mesh is shifted to leave out the zone's centre, so states at a band's very edge aren't sampled; a negative barrier means that the Fermi level lies in the band, and its size is rough", "VASP supplied the band edges' small steps from the k-mesh to the true extrema, and the spin–orbit shift", "in choosing the cells, any more or less N than a stoichiometric face has was priced at whichever end of the semiconductor's range of chemical potentials favours it least", "the search could add or remove outer atoms, so the element that meets the contact needn't be the one that usually ends this face"], "electron_barrier_eV": 2.31, "hole_barrier_eV": 3.3, "hse06_band_gap_eV": 5.61, "interface_energy_J_per_m2": 1.71, "interface_energy_with_no_reservoir_J_per_m2": 2.18, "values_are": "means over the cells", "cells_without_a_result": 0, "barrier_standard_error_eV": 0.56, "barrier_standard_error_is": "from these cells' scatter", "chemical_potentials_against_the_elements_eV": {"Al": -1.63, "N": -1.63, "Sc": -1.77, "Pd": -0.59}, "cells": [{"contact_face": "(100)", "contact_strains_percent": [-0.5, -4.3], "area_angstrom2": 75.2, "formula": "Al81N81Pd58Sc20", "electron_barrier_eV": 2.46, "hole_barrier_eV": 3.15, "interface_energy_J_per_m2": 1.72, "rough_electron_barrier_at_the_opposite_face_eV": 2.82, "k_mesh": [6, 2, 1], "largest_force_eV_per_angstrom": 0.163, "relaxation_settled": true, "thickest_mixed_layer_angstrom": 0.0, "contact_atoms": 78, "contact_atoms_over_3.6_angstrom_from_the_semiconductors": 60, "structure_from_the_learned_potential": {"lattice_angstrom": [[4.659, 2.69, 0.0], [-9.318, 10.759, 0.0], [1.171, 0.28, 38.838]], "species": ["Sc", "Sc", "Sc", "Sc", "Sc", "Pd", "Pd", "Pd", "Pd", "Pd", "Pd", "Pd", "Pd", "Pd", "Pd", "Pd", "Pd", "Pd", "Pd", "Pd", "Al", "Al", "Al", "Al", "Al", "Al", "Al", "Al", "Al", "N", "N", "N", "N", "N", "N", "N", "N", "N", "Al", "Al", "Al", "Al", "Al", "Al", "Al", "Al", "Al", "N", "N", "N", "N", "N", "N", "N", "N", "N", "Al", "Al", "Al", "Al", "Al", "Al", "Al", "Al", "Al", "N", "N", "N", "N", "N", "N", "N", "N", "N", "Al", "Al", "Al", "Al", "Al", "Al", "Al", "Al", "Al", "N", "N", "N", "N", "N", "N", "N", "N", "N", "Al", "Al", "Al", "Al", "Al", "Al", "Al", "Al", "Al", "N", "N", "N", "N", "N", "N", "N", "N", "N", "Al", "Al", "Al", "Al", "Al", "Al", "Al", "Al", "Al", "N", "N", "N", "N", "N", "N", "N", "N", "N", "Al", "Al", "Al", "Al", "Al", "Al", "Al", "Al", "Al", "N", "N", "N", "N", "N", "N", "N", "N", "N", "Al", "Al", "Al", "Al", "Al", "Al", "Al", "Al", "Al", "N", "N", "N", "N", "N", "N", "N", "N", "N", "Al", "Al", "Al", "Al", "Al", "Al", "Al", "Al", "Al", "N", "N", "N", "N", "N", "N", "N", "N", "N", "Sc", "Sc", "Sc", "Sc", "Pd", "Pd", "Pd", "Sc", "Pd", "Pd", "Pd", "Pd", "Pd", "Pd", "Pd", "Pd", "Pd", "Pd", "Sc", "Sc", "Sc", "Sc", "Sc", "Pd", "Pd", "Pd", "Pd", "Pd", "Pd", "Pd", "Pd", "Pd", "Pd", "Pd", "Pd", "Pd", "Pd", "Pd", "Sc", "Sc", "Sc", "Sc", "Sc", "Pd", "Pd", "Pd", "Pd", "Pd", "Pd", "Pd", "Pd", "Pd", "Pd", "Pd", "Pd", "Pd", "Pd", "Pd"], "cartesian_positions_angstrom": [[-1.409, 7.814, -14.535], [1.379, 2.988, -14.537], [-4.199, 12.654, -14.523], [-5.145, 8.912, -14.521], [-2.337, 4.061, -14.491], [-0.023, 5.4, -14.523], [-2.808, 10.227, -14.514], [-6.55, 11.337, -14.513], [-0.933, 1.631, -14.486], [-3.741, 6.493, -14.483], [-7.078, 9.427, -12.487], [-4.719, 10.721, -12.482], [0.408, 7.265, -12.471], [-0.518, 3.519, -12.459], [1.805, 4.831, -12.472], [-1.889, 5.91, -12.453], [-5.59, 7.059, -12.463], [3.299, 2.442, -12.461], [0.96, 1.145, -12.434], [-3.224, 8.372, -12.434], [0.01, 5.386, -10.369], [-1.539, 8.068, -10.325], [1.558, 2.701, -10.318], [-3.09, 10.744, -10.318], [-6.216, 10.779, -10.309], [-4.655, 13.447, -10.245], [-4.659, 8.07, -10.242], [-1.55, 2.671, -10.247], [-3.12, 5.388, -10.241], [-1.541, 6.28, -9.69], [0.01, 3.594, -9.69], [-4.646, 11.652, -9.681], [-6.209, 8.976, -9.681], [-3.094, 8.963, -9.673], [-3.105, 3.585, -9.678], [1.558, 0.906, -9.67], [3.103, 3.576, -9.653], [-4.668, 6.276, -9.652], [-1.547, 6.276, -7.757], [0.003, 3.592, -7.757], [-4.655, 11.649, -7.751], [-6.216, 8.972, -7.751], [-3.1, 8.964, -7.745], [1.548, 6.272, -7.751], [1.554, 0.902, -7.743], [3.102, 3.581, -7.734], [-4.666, 6.275, -7.734], [-3.103, 5.379, -7.185], [-1.551, 2.691, -7.185], [-4.661, 8.073, -7.18], [-4.656, 13.444, -7.179], [-6.211, 10.762, -7.177], [-3.103, 10.757, -7.177], [-0.001, 5.379, -7.176], [1.547, 2.691, -7.17], [-1.555, 8.063, -7.17], [-6.21, 10.759, -5.266], [-4.659, 8.071, -5.267], [-3.105, 10.759, -5.266], [-3.104, 5.379, -5.27], [-1.553, 8.066, -5.262], [-1.552, 2.691, -5.27], [0.0, 5.379, -5.266], [0.002, -0.002, -5.266], [1.551, 2.69, -5.262], [1.553, 0.896, -4.686], [-6.212, 8.966, -4.686], [-4.658, 11.655, -4.686], [-4.658, 6.276, -4.689], [-3.106, 8.965, -4.685], [-3.105, 3.586, -4.688], [-1.553, 6.274, -4.684], [3.106, 3.586, -4.688], [-0.002, 3.587, -4.684], [1.553, 0.897, -2.781], [-6.212, 8.966, -2.781], [-4.659, 11.656, -2.781], [-4.659, 6.276, -2.781], [-3.106, 8.966, -2.781], [-3.106, 3.586, -2.781], [-1.553, 6.276, -2.781], [3.106, 3.586, -2.781], [0.0, 3.586, -2.781], [-6.212, 10.759, -2.193], [-4.659, 8.069, -2.193], [-3.106, 10.759, -2.193], [-3.106, 5.38, -2.193], [-1.553, 8.069, -2.193], [-1.553, 2.69, -2.193], [0.0, 5.38, -2.193], [0.0, 0.0, -2.193], [1.553, 2.69, -2.193], [-6.212, 10.759, -0.294], [-4.659, 8.069, -0.294], [-3.106, 10.759, -0.294], [-3.106, 5.38, -0.294], [-1.553, 8.069, -0.294], [-1.553, 2.69, -0.294], [0.0, 5.38, -0.294], [0.0, 0.0, -0.294], [1.553, 2.69, -0.294], [1.553, 0.897, 0.294], [-6.212, 8.966, 0.294], [-4.659, 11.656, 0.294], [-4.659, 6.276, 0.294], [-3.106, 8.966, 0.294], [-3.106, 3.586, 0.294], [-1.553, 6.276, 0.294], [3.106, 3.586, 0.294], [0.0, 3.586, 0.294], [1.553, 0.897, 2.193], [-6.212, 8.966, 2.193], [-4.659, 11.656, 2.193], [-4.659, 6.276, 2.193], [-3.106, 8.966, 2.193], [-3.106, 3.586, 2.193], [-1.553, 6.276, 2.193], [3.106, 3.586, 2.193], [0.0, 3.586, 2.193], [-6.212, 10.759, 2.781], [-4.659, 8.069, 2.781], [-3.106, 10.759, 2.781], [-3.106, 5.38, 2.781], [-1.553, 8.069, 2.781], [-1.553, 2.69, 2.781], [0.0, 5.38, 2.781], [0.0, 0.0, 2.781], [1.553, 2.69, 2.781], [-6.212, 10.761, 4.667], [-4.656, 8.07, 4.672], [-3.102, 10.76, 4.67], [-3.103, 5.382, 4.67], [-1.55, 8.071, 4.672], [-1.553, 2.687, 4.673], [0.002, 5.378, 4.667], [-0.002, 0.001, 4.673], [1.551, 2.688, 4.677], [1.552, 0.892, 5.288], [-6.209, 8.972, 5.279], [-4.659, 11.654, 5.275], [-4.656, 6.275, 5.282], [-3.105, 8.968, 5.282], [-3.107, 3.586, 5.275], [-1.546, 6.275, 5.28], [3.102, 3.583, 5.291], [-0.004, 3.587, 5.288], [-3.1, 3.592, 7.151], [-4.651, 11.659, 7.151], [-6.199, 8.98, 7.158], [-1.535, 6.281, 7.159], [-3.11, 8.969, 7.166], [-4.659, 6.271, 7.166], [-0.012, 3.585, 7.174], [-7.773, 11.646, 7.173], [3.084, 3.574, 7.18], [-3.082, 5.384, 7.768], [-3.09, 10.777, 7.768], [-1.563, 8.066, 7.772], [-4.667, 8.062, 7.772], [-4.671, 13.434, 7.785], [1.521, 2.67, 7.786], [-1.571, 2.686, 7.784], [-6.194, 10.775, 7.803], [0.023, 5.386, 7.804], [-3.046, 5.424, 9.633], [-3.036, 10.79, 9.634], [-1.61, 8.09, 9.65], [-4.668, 8.009, 9.649], [-1.594, 2.652, 9.658], [4.607, 2.672, 9.659], [1.473, 2.643, 9.67], [-6.149, 10.834, 9.679], [0.096, 5.397, 9.68], [3.029, 3.541, 10.232], [-3.168, 8.991, 10.25], [-4.668, 6.21, 10.251], [-7.788, 11.582, 10.32], [-0.076, 3.603, 10.319], [-6.156, 9.048, 10.342], [-1.454, 6.282, 10.343], [-3.063, 3.674, 10.425], [-4.561, 11.648, 10.425], [-4.368, 9.696, 11.931], [0.001, 7.513, 11.936], [-1.407, 4.322, 11.99], [-7.826, 10.074, 11.996], [0.38, 2.013, 12.135], [-2.686, 6.83, 12.205], [-6.301, 7.706, 12.207], [2.668, 3.323, 12.329], [-1.59, 2.539, 14.082], [4.509, 2.732, 14.087], [-0.757, 6.161, 14.116], [-5.913, 9.709, 14.116], [-3.094, 4.842, 14.117], [2.177, 1.369, 14.11], [-3.567, 11.036, 14.118], [0.725, 3.889, 14.108], [-2.122, 8.636, 14.153], [-4.45, 7.289, 14.153], [-0.278, 8.12, 16.168], [-1.153, 4.345, 16.227], [-7.682, 10.271, 16.227], [-3.973, 9.142, 16.17], [2.567, 3.272, 16.147], [-2.58, 6.736, 16.172], [1.167, 5.705, 16.148], [-5.347, 11.605, 16.149], [-6.326, 7.844, 16.172], [0.244, 1.934, 16.144], [-3.039, 4.876, 18.211], [0.707, 3.808, 18.202], [-5.83, 9.719, 18.207], [-2.116, 8.639, 18.212], [4.423, 2.737, 18.195], [-4.444, 7.29, 18.212], [-0.705, 6.226, 18.208], [2.099, 1.394, 18.201], [-3.506, 11.063, 18.211], [-1.628, 2.459, 18.196], [-0.241, 8.102, 20.254], [-1.168, 4.34, 20.234], [-7.693, 10.258, 20.234], [-3.968, 9.178, 20.247], [2.563, 3.269, 20.255], [-2.573, 6.758, 20.247], [1.165, 5.686, 20.248], [-5.365, 11.609, 20.243], [-6.3, 7.837, 20.248], [0.23, 1.924, 20.239], [-3.032, 4.879, 22.294], [0.693, 3.801, 22.283], [-5.833, 9.719, 22.284], [-2.106, 8.641, 22.284], [4.422, 2.731, 22.285], [-4.431, 7.295, 22.291], [-0.707, 6.22, 22.282], [2.091, 1.381, 22.28], [-3.505, 11.065, 22.284], [-1.631, 2.458, 22.294]]}, "structure_relaxed_in_r2scan": {"lattice_angstrom": [[4.659, 2.69, 0.0], [-9.318, 10.759, 0.0], [1.152, 0.273, 38.787]], "species": ["Sc", "Sc", "Sc", "Sc", "Sc", "Pd", "Pd", "Pd", "Pd", "Pd", "Pd", "Pd", "Pd", "Pd", "Pd", "Pd", "Pd", "Pd", "Pd", "Pd", "Al", "Al", "Al", "Al", "Al", "Al", "Al", "Al", "Al", "N", "N", "N", "N", "N", "N", "N", "N", "N", "Al", "Al", "Al", "Al", "Al", "Al", "Al", "Al", "Al", "N", "N", "N", "N", "N", "N", "N", "N", "N", "Al", "Al", "Al", "Al", "Al", "Al", "Al", "Al", "Al", "N", "N", "N", "N", "N", "N", "N", "N", "N", "Al", "Al", "Al", "Al", "Al", "Al", "Al", "Al", "Al", "N", "N", "N", "N", "N", "N", "N", "N", "N", "Al", "Al", "Al", "Al", "Al", "Al", "Al", "Al", "Al", "N", "N", "N", "N", "N", "N", "N", "N", "N", "Al", "Al", "Al", "Al", "Al", "Al", "Al", "Al", "Al", "N", "N", "N", "N", "N", "N", "N", "N", "N", "Al", "Al", "Al", "Al", "Al", "Al", "Al", "Al", "Al", "N", "N", "N", "N", "N", "N", "N", "N", "N", "Al", "Al", "Al", "Al", "Al", "Al", "Al", "Al", "Al", "N", "N", "N", "N", "N", "N", "N", "N", "N", "Al", "Al", "Al", "Al", "Al", "Al", "Al", "Al", "Al", "N", "N", "N", "N", "N", "N", "N", "N", "N", "Sc", "Sc", "Sc", "Sc", "Pd", "Pd", "Pd", "Sc", "Pd", "Pd", "Pd", "Pd", "Pd", "Pd", "Pd", "Pd", "Pd", "Pd", "Sc", "Sc", "Sc", "Sc", "Sc", "Pd", "Pd", "Pd", "Pd", "Pd", "Pd", "Pd", "Pd", "Pd", "Pd", "Pd", "Pd", "Pd", "Pd", "Pd", "Sc", "Sc", "Sc", "Sc", "Sc", "Pd", "Pd", "Pd", "Pd", "Pd", "Pd", "Pd", "Pd", "Pd", "Pd", "Pd", "Pd", "Pd", "Pd", "Pd"], "cartesian_positions_angstrom": [[-1.363, 7.852, -14.524], [1.432, 3.016, -14.522], [-4.148, 12.695, -14.514], [-5.082, 8.941, -14.51], [-2.279, 4.097, -14.478], [0.03, 5.432, -14.447], [-2.752, 10.262, -14.449], [-6.494, 11.365, -14.446], [-0.875, 1.668, -14.405], [-3.679, 6.526, -14.402], [-6.984, 9.44, -12.459], [-4.662, 10.802, -12.456], [0.477, 7.296, -12.441], [-0.432, 3.548, -12.403], [1.868, 4.889, -12.442], [-1.828, 5.968, -12.402], [-5.545, 7.057, -12.432], [3.308, 2.483, -12.43], [1.008, 1.119, -12.389], [-3.211, 8.432, -12.386], [0.024, 5.397, -10.374], [-1.527, 8.068, -10.349], [1.563, 2.712, -10.342], [-3.081, 10.745, -10.336], [-6.215, 10.785, -10.328], [-4.66, 13.45, -10.259], [-4.66, 8.066, -10.254], [-1.551, 2.674, -10.253], [-3.118, 5.388, -10.25], [-1.537, 6.283, -9.68], [0.013, 3.599, -9.681], [-4.642, 11.656, -9.674], [-6.203, 8.98, -9.669], [-3.089, 8.963, -9.671], [-3.097, 3.591, -9.652], [1.558, 0.912, -9.667], [3.104, 3.582, -9.634], [-4.663, 6.276, -9.631], [-1.547, 6.277, -7.772], [0.003, 3.593, -7.773], [-4.656, 11.649, -7.77], [-6.216, 8.972, -7.768], [-3.099, 8.963, -7.766], [1.55, 6.274, -7.758], [1.553, 0.904, -7.764], [3.101, 3.579, -7.745], [-4.668, 6.275, -7.744], [-3.103, 5.382, -7.173], [-1.549, 2.69, -7.173], [-4.66, 8.076, -7.173], [-4.655, 13.444, -7.172], [-6.213, 10.762, -7.173], [-3.104, 10.756, -7.174], [-0.001, 5.379, -7.169], [1.545, 2.691, -7.163], [-1.557, 8.063, -7.163], [-6.212, 10.761, -5.273], [-4.66, 8.072, -5.272], [-3.105, 10.758, -5.273], [-3.103, 5.38, -5.272], [-1.555, 8.067, -5.267], [-1.552, 2.692, -5.272], [-0.002, 5.379, -5.27], [0.001, -0.003, -5.272], [1.55, 2.69, -5.267], [1.552, 0.896, -4.679], [-6.213, 8.968, -4.681], [-4.658, 11.654, -4.68], [-4.658, 6.276, -4.682], [-3.108, 8.965, -4.679], [-3.107, 3.586, -4.681], [-1.553, 6.276, -4.677], [3.107, 3.587, -4.682], [-0.001, 3.587, -4.677], [1.553, 0.897, -2.781], [-6.212, 8.966, -2.781], [-4.659, 11.656, -2.781], [-4.659, 6.276, -2.781], [-3.106, 8.966, -2.781], [-3.106, 3.586, -2.781], [-1.553, 6.276, -2.781], [3.106, 3.586, -2.781], [0.0, 3.586, -2.781], [-6.212, 10.759, -2.193], [-4.659, 8.069, -2.193], [-3.106, 10.759, -2.193], [-3.106, 5.38, -2.193], [-1.553, 8.069, -2.193], [-1.553, 2.69, -2.193], [0.0, 5.38, -2.193], [0.0, 0.0, -2.193], [1.553, 2.69, -2.193], [-6.212, 10.759, -0.294], [-4.659, 8.069, -0.294], [-3.106, 10.759, -0.294], [-3.106, 5.38, -0.294], [-1.553, 8.069, -0.294], [-1.553, 2.69, -0.294], [0.0, 5.38, -0.294], [0.0, 0.0, -0.294], [1.553, 2.69, -0.294], [1.553, 0.897, 0.294], [-6.212, 8.966, 0.294], [-4.659, 11.656, 0.294], [-4.659, 6.276, 0.294], [-3.106, 8.966, 0.294], [-3.106, 3.586, 0.294], [-1.553, 6.276, 0.294], [3.106, 3.586, 0.294], [0.0, 3.586, 0.294], [1.553, 0.897, 2.193], [-6.212, 8.966, 2.193], [-4.659, 11.656, 2.193], [-4.659, 6.276, 2.193], [-3.106, 8.966, 2.193], [-3.106, 3.586, 2.193], [-1.553, 6.276, 2.193], [3.106, 3.586, 2.193], [0.0, 3.586, 2.193], [-6.212, 10.759, 2.781], [-4.659, 8.069, 2.781], [-3.106, 10.759, 2.781], [-3.106, 5.38, 2.781], [-1.553, 8.069, 2.781], [-1.553, 2.69, 2.781], [0.0, 5.38, 2.781], [0.0, 0.0, 2.781], [1.553, 2.69, 2.781], [-6.21, 10.761, 4.674], [-4.662, 8.071, 4.68], [-3.106, 10.759, 4.68], [-3.106, 5.379, 4.68], [-1.553, 8.067, 4.681], [-1.552, 2.688, 4.68], [0.001, 5.381, 4.674], [-0.003, 0.002, 4.68], [1.548, 2.686, 4.682], [1.555, 0.892, 5.275], [-6.215, 8.975, 5.272], [-4.659, 11.659, 5.267], [-4.659, 6.275, 5.266], [-3.108, 8.965, 5.266], [-3.104, 3.583, 5.268], [-1.548, 6.27, 5.272], [3.099, 3.584, 5.273], [-0.001, 3.591, 5.276], [-3.101, 3.589, 7.162], [-4.657, 11.659, 7.162], [-6.21, 8.979, 7.172], [-1.539, 6.269, 7.172], [-3.116, 8.966, 7.166], [-4.667, 6.268, 7.166], [-0.006, 3.593, 7.177], [-7.76, 11.651, 7.176], [3.098, 3.581, 7.172], [-3.098, 5.379, 7.74], [-3.104, 10.769, 7.74], [-1.569, 8.06, 7.74], [-4.672, 8.061, 7.74], [-4.66, 13.449, 7.753], [1.536, 2.682, 7.761], [-1.556, 2.685, 7.754], [-6.2, 10.776, 7.793], [0.024, 5.382, 7.793], [-3.081, 5.385, 9.633], [-3.09, 10.777, 9.633], [-1.606, 8.063, 9.636], [-4.691, 8.027, 9.637], [-1.575, 2.666, 9.646], [4.626, 2.684, 9.645], [1.507, 2.663, 9.649], [-6.128, 10.82, 9.714], [0.094, 5.422, 9.714], [3.058, 3.56, 10.215], [-3.165, 8.972, 10.191], [-4.684, 6.222, 10.19], [-7.778, 11.614, 10.293], [-0.042, 3.596, 10.294], [-6.207, 9.016, 10.246], [-1.507, 6.258, 10.246], [-3.026, 3.645, 10.342], [-4.568, 11.697, 10.34], [-4.012, 9.362, 12.19], [-0.103, 7.968, 12.183], [-1.414, 4.312, 12.012], [-7.844, 10.06, 12.007], [0.323, 1.978, 12.02], [-2.527, 6.825, 12.144], [-6.217, 7.845, 12.141], [2.613, 3.302, 12.316], [-1.608, 2.514, 14.036], [4.482, 2.725, 14.033], [-0.678, 6.179, 14.093], [-5.857, 9.771, 14.091], [-3.028, 4.874, 14.117], [2.128, 1.38, 14.069], [-3.5, 11.077, 14.118], [0.706, 3.842, 14.068], [-2.062, 8.686, 14.072], [-4.377, 7.315, 14.074], [-0.217, 8.136, 16.195], [-1.126, 4.365, 16.238], [-7.653, 10.291, 16.238], [-3.931, 9.19, 16.191], [2.574, 3.276, 16.17], [-2.531, 6.791, 16.127], [1.208, 5.696, 16.086], [-5.332, 11.644, 16.085], [-6.253, 7.858, 16.127], [0.246, 1.934, 16.111], [-3.005, 4.894, 18.179], [0.728, 3.822, 18.185], [-5.795, 9.745, 18.182], [-2.072, 8.669, 18.189], [4.444, 2.751, 18.178], [-4.398, 7.317, 18.188], [-0.67, 6.245, 18.185], [2.12, 1.409, 18.184], [-3.472, 11.087, 18.177], [-1.605, 2.472, 18.178], [-0.206, 8.128, 20.227], [-1.141, 4.361, 20.218], [-7.664, 10.28, 20.215], [-3.934, 9.204, 20.222], [2.589, 3.289, 20.232], [-2.535, 6.776, 20.241], [1.194, 5.709, 20.246], [-5.331, 11.626, 20.238], [-6.263, 7.863, 20.241], [0.255, 1.943, 20.242], [-2.999, 4.902, 22.297], [0.723, 3.822, 22.285], [-5.796, 9.741, 22.281], [-2.072, 8.664, 22.278], [4.45, 2.754, 22.286], [-4.395, 7.317, 22.287], [-0.675, 6.246, 22.283], [2.12, 1.403, 22.277], [-3.47, 11.092, 22.28], [-1.602, 2.483, 22.298]]}}, {"contact_face": "(111)", "contact_strains_percent": [-4.3, -4.3], "area_angstrom2": 25.1, "formula": "Al27N27Pd15Sc7", "electron_barrier_eV": 1.27, "hole_barrier_eV": 4.34, "interface_energy_J_per_m2": 1.45, "rough_electron_barrier_at_the_opposite_face_eV": 3.16, "k_mesh": [6, 6, 1], "largest_force_eV_per_angstrom": 0.118, "relaxation_settled": true, "thickest_mixed_layer_angstrom": 0.0, "contact_atoms": 22, "contact_atoms_over_3.6_angstrom_from_the_semiconductors": 16, "structure_from_the_learned_potential": {"lattice_angstrom": [[4.659, 2.69, 0.0], [-4.659, 2.69, 0.0], [-0.005, -1.8, 36.434]], "species": ["Pd", "Pd", "Pd", "Sc", "Sc", "Pd", "Pd", "Pd", "Al", "Al", "Al", "N", "N", "N", "Al", "Al", "Al", "N", "N", "N", "Al", "Al", "Al", "N", "N", "N", "Al", "Al", "Al", "N", "N", "N", "Al", "Al", "Al", "N", "N", "N", "Al", "Al", "Al", "N", "N", "N", "Al", "Al", "Al", "N", "N", "N", "Al", "Al", "Al", "N", "N", "N", "Al", "Al", "Al", "N", "N", "N", "Sc", "Sc", "Pd", "Pd", "Pd", "Sc", "Pd", "Sc", "Pd", "Pd", "Pd", "Sc", "Pd", "Pd"], "cartesian_positions_angstrom": [[2.335, 2.252, -15.125], [0.0, 0.908, -15.128], [-2.327, 2.246, -15.125], [0.004, 3.594, -15.081], [1.555, 0.902, -12.865], [1.569, 3.6, -12.671], [3.87, 2.259, -12.675], [-0.776, 2.233, -12.673], [-0.038, 5.336, -10.268], [-1.495, 2.676, -10.266], [1.539, 2.746, -10.266], [-3.105, 3.586, -9.791], [-1.551, 0.896, -9.64], [0.001, 3.586, -9.597], [1.553, 0.897, -7.785], [-1.552, 0.896, -7.73], [0.0, 3.586, -7.711], [0.011, 0.01, -7.177], [1.558, 2.675, -7.178], [-1.568, 2.693, -7.178], [-1.559, 2.691, -5.264], [0.005, 0.005, -5.264], [1.556, 2.683, -5.264], [1.553, 0.896, -4.679], [-1.553, 0.896, -4.69], [0.0, 3.586, -4.694], [1.553, 0.897, -2.781], [-1.553, 0.897, -2.781], [0.0, 3.586, -2.781], [-1.553, 2.69, -2.193], [0.0, 0.0, -2.193], [1.553, 2.69, -2.193], [-1.553, 2.69, -0.294], [0.0, 0.0, -0.294], [1.553, 2.69, -0.294], [1.553, 0.897, 0.294], [-1.553, 0.897, 0.294], [0.0, 3.586, 0.294], [1.553, 0.897, 2.193], [-1.553, 0.897, 2.193], [0.0, 3.586, 2.193], [-1.553, 2.69, 2.781], [0.0, 0.0, 2.781], [1.553, 2.69, 2.781], [-1.551, 2.69, 4.662], [0.001, 0.001, 4.662], [1.553, 2.69, 4.662], [1.555, 0.895, 5.291], [-1.554, 0.895, 5.291], [0.0, 3.588, 5.291], [3.101, 3.584, 7.158], [-0.0, 3.592, 7.158], [-3.102, 3.584, 7.158], [-1.542, 2.683, 7.8], [0.0, 0.013, 7.8], [1.542, 2.684, 7.801], [-1.499, 2.66, 9.659], [0.002, 0.062, 9.658], [1.501, 2.662, 9.659], [-0.001, 3.662, 10.38], [-3.041, 3.551, 10.382], [3.043, 3.549, 10.38], [-1.551, 4.485, 11.944], [-3.106, 1.794, 11.954], [-0.017, 4.498, 14.152], [-2.309, 3.146, 14.149], [2.326, 3.119, 14.151], [0.002, 1.794, 14.225], [1.547, 1.792, 16.544], [-3.104, 1.792, 16.628], [-0.771, 3.135, 16.546], [-0.776, 0.457, 16.545], [-1.55, 1.797, 18.941], [-1.553, 4.482, 18.915], [-3.886, 3.141, 18.941], [0.775, 3.135, 18.943]]}, "structure_relaxed_in_r2scan": {"lattice_angstrom": [[4.659, 2.69, 0.0], [-4.659, 2.69, 0.0], [-0.001, -1.805, 36.439]], "species": ["Pd", "Pd", "Pd", "Sc", "Sc", "Pd", "Pd", "Pd", "Al", "Al", "Al", "N", "N", "N", "Al", "Al", "Al", "N", "N", "N", "Al", "Al", "Al", "N", "N", "N", "Al", "Al", "Al", "N", "N", "N", "Al", "Al", "Al", "N", "N", "N", "Al", "Al", "Al", "N", "N", "N", "Al", "Al", "Al", "N", "N", "N", "Al", "Al", "Al", "N", "N", "N", "Al", "Al", "Al", "N", "N", "N", "Sc", "Sc", "Pd", "Pd", "Pd", "Sc", "Pd", "Sc", "Pd", "Pd", "Pd", "Sc", "Pd", "Pd"], "cartesian_positions_angstrom": [[2.335, 2.254, -15.143], [-0.001, 0.911, -15.145], [-2.329, 2.247, -15.142], [0.002, 3.597, -15.094], [1.554, 0.906, -12.922], [1.563, 3.599, -12.683], [3.874, 2.262, -12.69], [-0.78, 2.241, -12.69], [-0.039, 5.337, -10.302], [-1.497, 2.674, -10.302], [1.538, 2.745, -10.301], [-3.106, 3.586, -9.773], [-1.552, 0.895, -9.64], [-0.0, 3.585, -9.599], [1.553, 0.896, -7.814], [-1.552, 0.896, -7.757], [0.0, 3.586, -7.737], [0.011, 0.01, -7.169], [1.557, 2.676, -7.169], [-1.566, 2.693, -7.169], [-1.56, 2.692, -5.275], [0.006, 0.005, -5.275], [1.555, 2.682, -5.275], [1.553, 0.897, -4.666], [-1.553, 0.896, -4.677], [0.0, 3.586, -4.68], [1.553, 0.897, -2.781], [-1.553, 0.897, -2.781], [0.0, 3.586, -2.781], [-1.553, 2.69, -2.193], [0.0, 0.0, -2.193], [1.553, 2.69, -2.193], [-1.553, 2.69, -0.294], [0.0, 0.0, -0.294], [1.553, 2.69, -0.294], [1.553, 0.897, 0.294], [-1.553, 0.897, 0.294], [0.0, 3.586, 0.294], [1.553, 0.897, 2.193], [-1.553, 0.897, 2.193], [0.0, 3.586, 2.193], [-1.553, 2.69, 2.781], [0.0, 0.0, 2.781], [1.553, 2.69, 2.781], [-1.552, 2.69, 4.676], [-0.0, 0.001, 4.676], [1.552, 2.69, 4.676], [1.555, 0.896, 5.279], [-1.555, 0.896, 5.279], [-0.0, 3.589, 5.279], [3.101, 3.584, 7.174], [-0.0, 3.593, 7.175], [-3.101, 3.584, 7.174], [-1.543, 2.684, 7.77], [-0.0, 0.013, 7.77], [1.542, 2.684, 7.77], [-1.506, 2.661, 9.662], [0.002, 0.057, 9.664], [1.504, 2.664, 9.663], [-0.002, 3.656, 10.314], [-3.046, 3.554, 10.315], [3.047, 3.552, 10.316], [-1.553, 4.481, 11.966], [-3.106, 1.791, 11.989], [-0.015, 4.491, 14.141], [-2.313, 3.146, 14.14], [2.33, 3.117, 14.141], [-0.0, 1.792, 14.229], [1.548, 1.789, 16.535], [-3.102, 1.791, 16.629], [-0.77, 3.135, 16.537], [-0.776, 0.452, 16.537], [-1.547, 1.793, 18.935], [-1.552, 4.481, 18.903], [-3.883, 3.14, 18.931], [0.777, 3.133, 18.932]]}}, {"contact_face": "(110)", "contact_strains_percent": [4.2, -4.3], "area_angstrom2": 66.8, "formula": "Al72N72Pd46Sc16", "electron_barrier_eV": 3.2, "hole_barrier_eV": 2.41, "interface_energy_J_per_m2": 1.97, "rough_electron_barrier_at_the_opposite_face_eV": 2.67, "k_mesh": [6, 2, 1], "largest_force_eV_per_angstrom": 0.036, "relaxation_settled": true, "thickest_mixed_layer_angstrom": 0.0, "contact_atoms": 62, "contact_atoms_over_3.6_angstrom_from_the_semiconductors": 44, "structure_from_the_learned_potential": {"lattice_angstrom": [[4.659, 2.69, 0.0], [-6.212, 10.759, 0.0], [0.015, -2.318, 37.65]], "species": ["Pd", "Pd", "Pd", "Pd", "Pd", "Pd", "Sc", "Sc", "Sc", "Pd", "Pd", "Pd", "Pd", "Pd", "Pd", "Pd", "Pd", "Pd", "Al", "Al", "Al", "Al", "Al", "Al", "Al", "Al", "N", "N", "N", "N", "N", "N", "N", "N", "Al", "Al", "Al", "Al", "Al", "Al", "Al", "Al", "N", "N", "N", "N", "N", "N", "N", "N", "Al", "Al", "Al", "Al", "Al", "Al", "Al", "Al", "N", "N", "N", "N", "N", "N", "N", "N", "Al", "Al", "Al", "Al", "Al", "Al", "Al", "Al", "N", "N", "N", "N", "N", "N", "N", "N", "Al", "Al", "Al", "Al", "Al", "Al", "Al", "Al", "N", "N", "N", "N", "N", "N", "N", "N", "Al", "Al", "Al", "Al", "Al", "Al", "Al", "Al", "N", "N", "N", "N", "N", "N", "N", "N", "Al", "Al", "Al", "Al", "Al", "Al", "Al", "Al", "N", "N", "N", "N", "N", "N", "N", "N", "Al", "Al", "Al", "Al", "Al", "Al", "Al", "Al", "N", "N", "N", "N", "N", "N", "N", "N", "Al", "Al", "Al", "Al", "Al", "Al", "Al", "Al", "N", "N", "N", "N", "N", "N", "N", "N", "Sc", "Pd", "Pd", "Sc", "Sc", "Sc", "Pd", "Pd", "Pd", "Pd", "Pd", "Pd", "Pd", "Pd", "Pd", "Pd", "Sc", "Pd", "Sc", "Sc", "Pd", "Pd", "Pd", "Pd", "Pd", "Pd", "Sc", "Sc", "Sc", "Pd", "Pd", "Pd", "Pd", "Pd", "Pd", "Pd", "Pd", "Pd", "Sc", "Sc", "Sc", "Pd", "Pd", "Pd"], "cartesian_positions_angstrom": [[-1.092, 10.051, -15.137], [-1.351, 5.101, -15.099], [0.7, 1.553, -15.089], [3.033, 2.907, -15.084], [-3.425, 8.706, -15.095], [0.986, 6.442, -15.065], [-3.301, 11.166, -13.725], [-1.234, 7.593, -13.714], [0.839, 3.992, -13.62], [-5.622, 9.781, -13.679], [-3.597, 6.277, -13.645], [-1.476, 2.647, -13.462], [-1.412, 5.174, -12.36], [0.732, 1.444, -12.349], [3.077, 2.794, -12.344], [0.945, 6.531, -12.332], [-1.166, 10.034, -12.335], [-3.452, 8.708, -12.315], [-1.527, 2.707, -10.39], [-3.061, 10.718, -10.329], [-1.569, 8.129, -10.319], [-3.09, 5.371, -10.268], [-0.005, 0.014, -10.246], [1.568, 2.661, -10.256], [-0.017, 5.399, -10.245], [-0.006, 10.754, -10.165], [0.009, 3.585, -9.712], [-1.572, 6.328, -9.684], [3.101, 3.626, -9.683], [-4.621, 11.611, -9.681], [1.584, 6.258, -9.684], [0.017, 8.943, -9.671], [-1.563, 11.675, -9.668], [-3.108, 8.968, -9.605], [-0.003, 3.583, -7.771], [3.104, 3.6, -7.752], [1.563, 6.271, -7.753], [-1.559, 6.289, -7.749], [-4.65, 11.645, -7.747], [-0.0, 8.953, -7.734], [-1.565, 11.659, -7.732], [-3.104, 8.968, -7.703], [-0.001, 5.379, -7.201], [1.553, 2.688, -7.198], [-0.004, 0.006, -7.184], [-3.101, 5.374, -7.182], [-0.009, 10.752, -7.176], [-1.548, 2.694, -7.177], [-1.55, 8.067, -7.158], [-3.106, 10.762, -7.155], [-4.662, 8.067, -5.26], [-3.107, 10.762, -5.251], [1.556, 8.066, -5.265], [-1.55, 8.066, -5.253], [3.108, 5.381, -5.265], [0.001, 5.378, -5.276], [-0.001, 0.004, -5.266], [1.552, 2.691, -5.275], [-1.552, 11.659, -4.686], [1.55, 0.9, -4.688], [0.003, 8.964, -4.686], [-3.107, 8.964, -4.687], [1.551, 6.274, -4.692], [-1.551, 6.271, -4.689], [3.103, 3.586, -4.692], [0.001, 3.587, -4.692], [-1.553, 11.656, -2.781], [1.553, 0.897, -2.781], [0.0, 8.966, -2.781], [-3.106, 8.966, -2.781], [1.553, 6.276, -2.781], [-1.553, 6.276, -2.781], [3.106, 3.586, -2.781], [0.0, 3.586, -2.781], [-4.659, 8.069, -2.193], [-3.106, 10.759, -2.193], [1.553, 8.069, -2.193], [-1.553, 8.069, -2.193], [3.106, 5.38, -2.193], [0.0, 5.38, -2.193], [0.0, 0.0, -2.193], [1.553, 2.69, -2.193], [-4.659, 8.069, -0.294], [-3.106, 10.759, -0.294], [1.553, 8.069, -0.294], [-1.553, 8.069, -0.294], [3.106, 5.38, -0.294], [0.0, 5.38, -0.294], [0.0, 0.0, -0.294], [1.553, 2.69, -0.294], [-1.553, 11.656, 0.294], [1.553, 0.897, 0.294], [0.0, 8.966, 0.294], [-3.106, 8.966, 0.294], [1.553, 6.276, 0.294], [-1.553, 6.276, 0.294], [3.106, 3.586, 0.294], [0.0, 3.586, 0.294], [-1.553, 11.656, 2.193], [1.553, 0.897, 2.193], [0.0, 8.966, 2.193], [-3.106, 8.966, 2.193], [1.553, 6.276, 2.193], [-1.553, 6.276, 2.193], [3.106, 3.586, 2.193], [0.0, 3.586, 2.193], [-4.659, 8.069, 2.781], [-3.106, 10.759, 2.781], [1.553, 8.069, 2.781], [-1.553, 8.069, 2.781], [3.106, 5.38, 2.781], [0.0, 5.38, 2.781], [0.0, 0.0, 2.781], [1.553, 2.69, 2.781], [-4.663, 8.066, 4.695], [-3.103, 10.756, 4.681], [1.548, 8.073, 4.679], [-1.553, 8.072, 4.681], [3.111, 5.382, 4.669], [0.002, 5.386, 4.673], [0.002, -0.007, 4.679], [1.56, 2.687, 4.673], [-1.561, 11.656, 5.295], [1.552, 0.894, 5.27], [-0.003, 8.958, 5.295], [-3.106, 8.965, 5.278], [1.559, 6.276, 5.268], [-1.555, 6.276, 5.271], [3.11, 3.591, 5.268], [0.008, 3.59, 5.256], [0.025, 3.601, 7.131], [3.126, 3.597, 7.156], [1.572, 6.288, 7.156], [-4.661, 11.638, 7.16], [-1.569, 6.282, 7.161], [-3.117, 8.96, 7.179], [-1.569, 11.65, 7.21], [-0.013, 8.955, 7.21], [1.569, 2.688, 7.733], [0.008, 5.393, 7.734], [-0.003, 10.757, 7.759], [-1.515, 2.712, 7.751], [4.652, 2.705, 7.783], [1.563, 8.055, 7.785], [-3.136, 10.746, 7.795], [-1.579, 8.049, 7.796], [1.601, 2.656, 9.592], [-0.003, 5.435, 9.593], [-1.408, 2.771, 9.622], [-0.015, 10.749, 9.665], [4.628, 2.707, 9.693], [1.553, 8.031, 9.695], [-3.155, 10.731, 9.716], [-1.601, 8.038, 9.716], [-1.588, 11.652, 10.111], [-0.019, 8.935, 10.112], [3.085, 3.662, 10.273], [1.611, 6.217, 10.278], [0.129, 3.659, 10.297], [1.508, 0.922, 10.331], [-1.552, 6.222, 10.332], [-3.143, 8.943, 10.354], [1.645, 4.529, 11.6], [-1.533, 11.395, 12.158], [-0.212, 9.113, 12.158], [-1.463, 5.659, 12.392], [1.071, 1.264, 12.394], [-3.21, 8.897, 12.498], [1.004, 6.769, 12.869], [3.258, 2.857, 12.884], [-1.375, 2.787, 13.984], [0.911, 4.107, 14.099], [-1.122, 7.743, 14.232], [-3.167, 11.283, 14.238], [-3.386, 6.416, 14.298], [-5.448, 9.985, 14.3], [0.832, 1.716, 15.501], [-1.195, 5.23, 15.501], [-0.948, 10.204, 15.463], [-3.273, 8.859, 15.597], [1.155, 6.549, 15.594], [3.151, 3.089, 15.602], [-5.486, 9.995, 17.012], [-1.334, 2.808, 16.95], [-3.398, 6.379, 17.012], [-3.157, 11.344, 16.985], [0.985, 4.147, 16.984], [-1.064, 7.722, 16.976], [0.866, 1.678, 18.342], [-1.21, 5.273, 18.333], [-3.279, 8.857, 18.361], [3.185, 3.038, 18.395], [1.127, 6.604, 18.39], [-0.954, 10.203, 18.339], [-3.153, 11.33, 19.774], [0.998, 4.147, 19.789], [-1.084, 7.735, 19.748], [-5.486, 9.981, 19.78], [-1.331, 2.802, 19.762], [-3.416, 6.389, 19.779], [3.185, 3.03, 21.213], [1.127, 6.596, 21.194], [-0.958, 10.209, 21.167], [0.858, 1.682, 21.177], [-1.207, 5.26, 21.15], [-3.286, 8.864, 21.155]]}, "structure_relaxed_in_r2scan": {"lattice_angstrom": [[4.659, 2.69, 0.0], [-6.212, 10.759, 0.0], [0.003, -2.307, 37.616]], "species": ["Pd", "Pd", "Pd", "Pd", "Pd", "Pd", "Sc", "Sc", "Sc", "Pd", "Pd", "Pd", "Pd", "Pd", "Pd", "Pd", "Pd", "Pd", "Al", "Al", "Al", "Al", "Al", "Al", "Al", "Al", "N", "N", "N", "N", "N", "N", "N", "N", "Al", "Al", "Al", "Al", "Al", "Al", "Al", "Al", "N", "N", "N", "N", "N", "N", "N", "N", "Al", "Al", "Al", "Al", "Al", "Al", "Al", "Al", "N", "N", "N", "N", "N", "N", "N", "N", "Al", "Al", "Al", "Al", "Al", "Al", "Al", "Al", "N", "N", "N", "N", "N", "N", "N", "N", "Al", "Al", "Al", "Al", "Al", "Al", "Al", "Al", "N", "N", "N", "N", "N", "N", "N", "N", "Al", "Al", "Al", "Al", "Al", "Al", "Al", "Al", "N", "N", "N", "N", "N", "N", "N", "N", "Al", "Al", "Al", "Al", "Al", "Al", "Al", "Al", "N", "N", "N", "N", "N", "N", "N", "N", "Al", "Al", "Al", "Al", "Al", "Al", "Al", "Al", "N", "N", "N", "N", "N", "N", "N", "N", "Al", "Al", "Al", "Al", "Al", "Al", "Al", "Al", "N", "N", "N", "N", "N", "N", "N", "N", "Sc", "Pd", "Pd", "Sc", "Sc", "Sc", "Pd", "Pd", "Pd", "Pd", "Pd", "Pd", "Pd", "Pd", "Pd", "Pd", "Sc", "Pd", "Sc", "Sc", "Pd", "Pd", "Pd", "Pd", "Pd", "Pd", "Sc", "Sc", "Sc", "Pd", "Pd", "Pd", "Pd", "Pd", "Pd", "Pd", "Pd", "Pd", "Sc", "Sc", "Sc", "Pd", "Pd", "Pd"], "cartesian_positions_angstrom": [[-1.078, 10.043, -15.178], [-1.348, 5.08, -15.102], [0.69, 1.556, -15.054], [3.026, 2.923, -15.071], [-3.416, 8.698, -15.06], [1.005, 6.415, -15.038], [-3.284, 11.158, -13.775], [-1.221, 7.585, -13.771], [0.829, 3.979, -13.664], [-5.601, 9.777, -13.682], [-3.578, 6.282, -13.649], [-1.5, 2.617, -13.25], [-1.411, 5.182, -12.357], [0.758, 1.411, -12.32], [3.099, 2.707, -12.328], [0.887, 6.58, -12.312], [-1.137, 10.034, -12.382], [-3.422, 8.714, -12.298], [-1.522, 2.71, -10.428], [-3.069, 10.754, -10.368], [-1.545, 8.112, -10.351], [-3.081, 5.36, -10.267], [-0.012, 0.021, -10.24], [1.569, 2.668, -10.255], [-0.018, 5.395, -10.25], [-0.022, 10.743, -10.196], [0.011, 3.586, -9.692], [-1.569, 6.328, -9.658], [3.099, 3.634, -9.662], [-4.626, 11.617, -9.656], [1.587, 6.25, -9.667], [0.023, 8.94, -9.659], [-1.563, 11.677, -9.656], [-3.107, 8.973, -9.653], [-0.005, 3.582, -7.781], [3.102, 3.605, -7.759], [1.565, 6.267, -7.762], [-1.559, 6.29, -7.756], [-4.651, 11.645, -7.753], [0.001, 8.952, -7.753], [-1.565, 11.659, -7.75], [-3.104, 8.97, -7.75], [-0.002, 5.38, -7.186], [1.553, 2.689, -7.183], [-0.005, 0.005, -7.173], [-3.102, 5.373, -7.172], [-0.004, 10.756, -7.18], [-1.547, 2.695, -7.161], [-1.555, 8.074, -7.16], [-3.105, 10.756, -7.156], [-4.66, 8.068, -5.271], [-3.106, 10.759, -5.261], [1.554, 8.066, -5.269], [-1.553, 8.07, -5.262], [3.108, 5.382, -5.266], [-0.0, 5.379, -5.277], [-0.002, 0.003, -5.269], [1.551, 2.691, -5.275], [-1.552, 11.657, -4.683], [1.551, 0.898, -4.683], [0.002, 8.966, -4.683], [-3.108, 8.964, -4.681], [1.551, 6.275, -4.683], [-1.552, 6.275, -4.684], [3.104, 3.586, -4.683], [0.002, 3.588, -4.683], [-1.553, 11.656, -2.781], [1.553, 0.897, -2.781], [0.0, 8.966, -2.781], [-3.106, 8.966, -2.781], [1.553, 6.276, -2.781], [-1.553, 6.276, -2.781], [3.106, 3.586, -2.781], [0.0, 3.586, -2.781], [-4.659, 8.069, -2.193], [-3.106, 10.759, -2.193], [1.553, 8.069, -2.193], [-1.553, 8.069, -2.193], [3.106, 5.38, -2.193], [0.0, 5.38, -2.193], [0.0, 0.0, -2.193], [1.553, 2.69, -2.193], [-4.659, 8.069, -0.294], [-3.106, 10.759, -0.294], [1.553, 8.069, -0.294], [-1.553, 8.069, -0.294], [3.106, 5.38, -0.294], [0.0, 5.38, -0.294], [0.0, 0.0, -0.294], [1.553, 2.69, -0.294], [-1.553, 11.656, 0.294], [1.553, 0.897, 0.294], [0.0, 8.966, 0.294], [-3.106, 8.966, 0.294], [1.553, 6.276, 0.294], [-1.553, 6.276, 0.294], [3.106, 3.586, 0.294], [0.0, 3.586, 0.294], [-1.553, 11.656, 2.193], [1.553, 0.897, 2.193], [0.0, 8.966, 2.193], [-3.106, 8.966, 2.193], [1.553, 6.276, 2.193], [-1.553, 6.276, 2.193], [3.106, 3.586, 2.193], [0.0, 3.586, 2.193], [-4.659, 8.069, 2.781], [-3.106, 10.759, 2.781], [1.553, 8.069, 2.781], [-1.553, 8.069, 2.781], [3.106, 5.38, 2.781], [0.0, 5.38, 2.781], [0.0, 0.0, 2.781], [1.553, 2.69, 2.781], [-4.664, 8.067, 4.701], [-3.103, 10.756, 4.685], [1.547, 8.074, 4.684], [-1.555, 8.073, 4.685], [3.111, 5.382, 4.675], [0.002, 5.388, 4.676], [0.002, -0.008, 4.684], [1.562, 2.687, 4.676], [-1.561, 11.655, 5.29], [1.553, 0.894, 5.263], [-0.005, 8.96, 5.29], [-3.106, 8.966, 5.275], [1.56, 6.278, 5.261], [-1.555, 6.278, 5.262], [3.111, 3.591, 5.262], [0.011, 3.592, 5.245], [0.028, 3.602, 7.128], [3.127, 3.595, 7.159], [1.572, 6.289, 7.158], [-4.66, 11.637, 7.16], [-1.569, 6.285, 7.159], [-3.116, 8.96, 7.184], [-1.568, 11.65, 7.215], [-0.013, 8.956, 7.214], [1.569, 2.686, 7.72], [0.005, 5.395, 7.719], [-0.002, 10.758, 7.752], [-1.512, 2.713, 7.72], [4.656, 2.704, 7.768], [1.564, 8.059, 7.765], [-3.136, 10.746, 7.793], [-1.579, 8.05, 7.792], [1.599, 2.664, 9.594], [0.0, 5.432, 9.592], [-1.408, 2.773, 9.598], [-0.021, 10.747, 9.665], [4.623, 2.709, 9.688], [1.551, 8.028, 9.684], [-3.162, 10.737, 9.731], [-1.601, 8.033, 9.73], [-1.59, 11.658, 10.099], [-0.017, 8.932, 10.097], [3.089, 3.67, 10.222], [1.618, 6.22, 10.217], [0.128, 3.661, 10.271], [1.497, 0.928, 10.334], [-1.554, 6.212, 10.33], [-3.144, 8.944, 10.349], [1.681, 4.56, 11.605], [-1.466, 11.428, 12.146], [-0.108, 9.156, 12.146], [-1.515, 5.589, 12.38], [0.982, 1.287, 12.387], [-3.286, 8.863, 12.493], [0.96, 6.72, 12.929], [3.202, 2.846, 12.912], [-1.383, 2.781, 13.952], [0.901, 4.097, 14.077], [-1.221, 7.755, 14.112], [-3.201, 11.218, 14.142], [-3.435, 6.379, 14.349], [-5.495, 9.978, 14.317], [0.834, 1.711, 15.448], [-1.2, 5.24, 15.44], [-0.983, 10.196, 15.554], [-3.312, 8.848, 15.559], [1.135, 6.555, 15.605], [3.144, 3.072, 15.6], [-5.498, 9.991, 17.019], [-1.342, 2.804, 16.897], [-3.408, 6.387, 17.044], [-3.17, 11.329, 16.929], [0.972, 4.138, 16.972], [-1.083, 7.731, 16.893], [0.851, 1.679, 18.326], [-1.22, 5.267, 18.31], [-3.297, 8.862, 18.349], [3.172, 3.033, 18.37], [1.115, 6.601, 18.362], [-0.971, 10.203, 18.346], [-3.173, 11.331, 19.74], [0.991, 4.146, 19.776], [-1.099, 7.724, 19.68], [-5.504, 9.983, 19.78], [-1.338, 2.801, 19.714], [-3.432, 6.382, 19.799], [3.174, 3.031, 21.179], [1.122, 6.591, 21.146], [-0.976, 10.219, 21.134], [0.844, 1.684, 21.152], [-1.211, 5.253, 21.116], [-3.297, 8.873, 21.128]]}}], "notes_on_the_results": {"notes": ["the search could add or remove atoms at the chemical potentials given, as if from a reservoir, and the interface energy includes what that gained; had the two crystals been their only source, with pure elements left over, the same cells would give 2.18 J/m², or less if those elements reacted in turn"]}, "run_times": ["structure search with the learned potential PET-MAD, 3 runs (76 to 240 atoms): 492 to 1,274 s each on 16 vCPUs (AMD EPYC).", "r²SCAN relaxation in our DFT code, 3 runs (76 to 240 atoms): 133 to 1,839 s each on 16 vCPUs (AMD EPYC).", "r²SCAN single point in our DFT code (240 atoms): 1,808 s on 16 vCPUs (AMD EPYC).", "r²SCAN single point in our DFT code, 2 runs (76 to 206 atoms): 74 to 306 s each on 16 vCPUs (AMD EPYC, Intel Xeon)."]}